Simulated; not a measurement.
{"formula": "MgIn4SnS8", "space_group": "R3m", "property": "lattice thermal conductivity", "of": {"temperature_K": 300}, "method": {"name": "the phonons' Boltzmann equation with three-phonon, four-phonon and isotope scattering but none by electrons, and wave-like tunnelling between branches, on forces from r²SCAN", "program": "The DFT code, phono3py 4.13 and FourPhonon 1.3, with our own scripts for the force constants", "known_error": "In our test on six metals, against the lattice's part in published calculations that have the electrons' scattering, three came within 15% and three were about 2 to 4 times too high, and four carbides and nitrides that we checked for their high values were 4 to 9 times too high."}, "notes": ["The crystal is taken as perfectly ordered, and any mixing of its elements on one kind of site, as in a solid solution, would usually lower the conductivity, and greatly if their masses differ widely.", "The conductivity is a mean over directions, for the perfect lattice as it is at 0 K, whether or not that survives to this temperature.", "The force constants were fitted to the forces in 100 randomly displaced supercells, without the long-range forces of Born charges, which need a gap.", "In r²SCAN the crystal has no gap, or one of under 0.1 eV. Heat that electrons carry, which is most of a good metal's, is left out, and so is their scattering of phonons. In our test, InAs, InSb and black phosphorus, whose calculated gaps are under 0.1 eV, came within 13% of their measured conductivities. Cu, TiC and θ-TaN came within 15% of the lattice's part in published calculations that have that scattering, but W was 4 times as high. Al was about 2 to 3.5 times as high as published even without it. TiN, HfN, TaC and NbC, which were checked for their high values, were 4 to 9 times as high as published lattice parts.", "The strongest bonds set the cubic forces' share, which says little of a loosely held atom.", "The carriers' medians are weighted by the heat that each mode carries, and that of the free path needn't be the product of the other two. These medians follow whichever modes still carry the heat, so more scattering can raise them.", "Branches are counted from the lowest at each wavevector.", "The phonons' mesh has 729 wavevectors, and a listed mode's share of the heat is that of all its equivalent wavevectors together. The modes nearest Γ also stand for the longer waves that the mesh misses, so their shares, and those of the lowest frequencies, depend on the mesh.", "Tunnelling between branches is in the conductivity, and is left out of the shares of the heat and of the medians.", "An element's sites are numbered in the order in which the structure lists them.", "The heat capacity and the diffusivity too are the vibrations' alone.", "The supercells' electrons are smeared by 0.2 eV, which weakens any anomaly that comes from the Fermi surface.", "Wavevectors q are in the reciprocal axes of the conventional cell.", "The values leave out spin–orbit coupling."], "structure": {"cell": {"a": 7.795, "c": 18.938}, "sites": [["Mg", "3a", 0, 0, 0], ["In", "3a", 0, 0, 0.2395], ["In", "9b", 0.1702, 0.8298, 0.4535], ["Sn", "3a", 0, 0, 0.6249], ["S", "3a", 0, 0, 0.3769], ["S", "3a", 0, 0, 0.8658], ["S", "9b", 0.1626, 0.8374, 0.7131], ["S", "9b", 0.1742, 0.8258, 0.1968]], "relaxed_in": "r²SCAN", "starting_structure": "a calculated one from the Alexandria database"}, "values": {"conductivity_W_per_m_K": 2.4, "conductivity_by_axis_W_per_m_K": {"a": 2.4, "b": 2.4, "c": 2.4}, "isotopically_pure_conductivity_W_per_m_K": 2.4, "conductivity_in_100_nm_grains_W_per_m_K": 1.4, "conductivity_by_axis_within_one_100_nm_grain_W_per_m_K": {"a": 1.4, "b": 1.4, "c": 1.5}, "frequency_below_which_heat_is_carried_in_100_nm_grains_cm-1": {"50%": 37, "90%": 98}, "percent_of_heat_by_the_lowest_three_branches_in_100_nm_grains": 63, "lattice_thermal_diffusivity_mm2_per_s": 1.5, "isochoric_heat_capacity_MJ_per_m3_K": 1.62, "heat_carriers": {"median_free_path_nm": 72, "median_speed_km_per_s": 2.3, "median_lifetime_ps": 30, "percent_of_heat_capacity_that_carries_half_the_heat": 0.38}, "frequency_below_which_heat_is_carried_cm-1": {"50%": 30, "90%": 80}, "percent_of_heat_by_frequency_cm-1": {"0 to 20": 20, "20 to 40": 51, "40 to 60": 14, "60 to 80": 5, "80 to 100": 4, "100 to 120": 1, "over 120": 4}, "percent_of_heat_by_branch": {"1": 22, "2": 31, "3": 24, "4": 2, "5": 5, "6": 3, "7 to 42": 13}, "modes_that_carry_the_most_heat": [{"branch": 3, "at": "q = (1/9, 0, 0)", "equivalent_wavevectors": 6, "frequency_cm-1": 26, "speed_km_per_s": 4.8, "lifetime_ps": 58, "percent_of_heat": 10.6}, {"branch": 3, "at": "q = (1/9, 0, 1/3)", "equivalent_wavevectors": 6, "frequency_cm-1": 37, "speed_km_per_s": 4.5, "lifetime_ps": 36, "percent_of_heat": 5.5}, {"branch": 2, "at": "q = (1/9, 0, 0)", "equivalent_wavevectors": 6, "frequency_cm-1": 13, "speed_km_per_s": 2.4, "lifetime_ps": 100, "percent_of_heat": 5.0}, {"branch": 1, "at": "q = (1/9, 0, 0)", "equivalent_wavevectors": 6, "frequency_cm-1": 10, "speed_km_per_s": 2.0, "lifetime_ps": 120, "percent_of_heat": 3.8}, {"branch": 3, "at": "q = (0, 1/9, 1/3)", "equivalent_wavevectors": 6, "frequency_cm-1": 34, "speed_km_per_s": 4.0, "lifetime_ps": 27, "percent_of_heat": 3.3}, {"branch": 3, "at": "q = (0, 0, 1/3)", "equivalent_wavevectors": 2, "frequency_cm-1": 27, "speed_km_per_s": 4.4, "lifetime_ps": 44, "percent_of_heat": 2.8}, {"branch": 2, "at": "q = (1/9, 0, 1/3)", "equivalent_wavevectors": 6, "frequency_cm-1": 19, "speed_km_per_s": 2.4, "lifetime_ps": 59, "percent_of_heat": 2.6}, {"branch": 1, "at": "q = (0, 1/9, 1/3)", "equivalent_wavevectors": 6, "frequency_cm-1": 19, "speed_km_per_s": 2.4, "lifetime_ps": 56, "percent_of_heat": 2.4}], "heat_capacity_weighted_anharmonic_linewidth_percent_of_frequency": 3.9, "cubic_forces_at_classical_thermal_displacements_percent_of_harmonic": 22, "four_phonon_percent_of_heat_carrying_phonons_scattering": 9, "tunnelling_percent_of_conductivity": 10}, "ground_state": {"method": "r²SCAN", "program": "dft", "energy_above_hull_meV_per_atom": 74, "magnetic_order": "none"}, "notes_on_the_results": {"notes": ["The conductivity would be 9% higher without four-phonon scattering, and unchanged in the relaxation-time approximation.", "Our own correction for the longest sound waves, which phono3py's mesh samples poorly, gives 16% of the conductivity.", "The grains' walls are taken to scatter every phonon. The conductivity in grains includes 0.23 W/(m K) of tunnelling, which was calculated again with the walls' scattering added to the modes' widths. The values by axis within one grain include tunnelling.", "Tunnelling isn't calculated again for the mean values without four-phonon scattering and with one isotope of each element, but is held at 0.24 W/(m K).", "By the fitted force constants, the lowest optical mode at Γ is 46 cm⁻¹, with 56% of its kinetic energy on In (56% on In2), 33% on Sn and 11% on S; and the lowest mode of the waves that double the cell, at q = (1/2, 0, 1/2), is 36 cm⁻¹, moving the atoms mostly along c, with 50% of its kinetic energy on In (41% on In2), 26% on Sn and 23% on S (10% on S4). Under 40 cm⁻¹ the fit can be off by tens of cm⁻¹, and can hide a weak instability. A mode can be low because its atoms are heavy, so these shares needn't show which atom is held most loosely.", "A separate calculation of its harmonic spectrum, by frozen waves, found no imaginary mode at its own wavevectors.", "The remaining notes are on the crystal's structure and ground state.", "The ground state's Fermi level lies about 1.6 eV above a gap of about 0.4 eV, with 2 electrons between them for every 14 atoms."]}, "run_times": {"this_property": ["Drawing of randomly displaced supercells: 2 s on 4 vCPUs (AMD EPYC).", "r²SCAN single point, 104 runs: from 10 s (42 atoms, 24 k-points) to 93 s (70 atoms, 40 k-points) on 16 vCPUs, summing to 69 min.", "phono3py and FourPhonon, phonon Boltzmann transport with three-phonon scattering and randomly sampled four-phonon processes, after a fit of force constants to given forces (14 atoms, 729 three-phonon q-points): 8.9 min on 16 vCPUs (AMD EPYC).", "Together these used 21 vCPU-hours."]}}